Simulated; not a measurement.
{"formula": "Sr4SeS3", "space_group": "C2/m", "property": "lattice thermal conductivity", "of": {"temperature_K": 600}, "method": {"name": "the phonons' Boltzmann equation with three-phonon, four-phonon and isotope scattering, and wave-like tunnelling between branches, on forces from r²SCAN+rVV10", "program": "The DFT code, phono3py 4.13 and FourPhonon 1.3, with our own scripts for the force constants", "known_error": "In our test of r²SCAN near 300 K on 44 crystals that are bonded in three dimensions, it lay typically 13% above single crystals' measured values and 50% above polycrystals', and one in ten was off by a factor of 2."}, "notes": ["Se and S are ordered here on sites with like surroundings, over which a real sample may mix them at random. The conductivity is the ordered model's. Scattering by disorder is left out, so the disordered alloy's may be several times lower, above all where it mixes unlike masses.", "The conductivity is a mean over directions, for the perfect lattice as it is at 0 K, whether or not that survives to this temperature.", "The force constants were fitted to the forces in 178 randomly displaced supercells, with Born charges found by perturbation theory with r²SCAN.", "The strongest bonds set the cubic forces' share, which says little of a loosely held atom.", "The carriers' medians are weighted by the heat that each mode carries, and that of the free path needn't be the product of the other two. These medians follow whichever modes still carry the heat, so more scattering can raise them.", "Branches are counted from the lowest at each wavevector.", "The phonons' mesh has 1,350 wavevectors, and a listed mode's share of the heat is that of all its equivalent wavevectors together. The modes nearest Γ also stand for the longer waves that the mesh misses, so their shares, and those of the lowest frequencies, depend on the mesh.", "Tunnelling between branches is in the conductivity, and is left out of the shares of the heat and of the medians.", "An element's sites are numbered in the order in which the structure lists them.", "Wavevectors q are in the reciprocal axes of the conventional cell.", "The remaining notes are on the crystal's structure and ground state.", "The gap in r²SCAN+rVV10 is typically 20 to 30% too narrow, by our tests."], "values": {"conductivity_W_per_m_K": 3.6, "conductivity_by_axis_W_per_m_K": {"a": 3.6, "b": 3.9, "c": 3.2}, "isotopically_pure_conductivity_W_per_m_K": 3.6, "conductivity_in_100_nm_grains_W_per_m_K": 2.6, "conductivity_by_axis_within_one_100_nm_grain_W_per_m_K": {"a": 2.5, "b": 2.8, "c": 2.5}, "frequency_below_which_heat_is_carried_in_100_nm_grains_cm-1": {"50%": 71, "90%": 130}, "percent_of_heat_by_the_lowest_three_branches_in_100_nm_grains": 68, "lattice_thermal_diffusivity_mm2_per_s": 2.4, "isochoric_heat_capacity_MJ_per_m3_K": 1.46, "heat_carriers": {"median_free_path_nm": 21, "median_speed_km_per_s": 2.5, "median_lifetime_ps": 8.1, "percent_of_heat_capacity_that_carries_half_the_heat": 2.1}, "frequency_below_which_heat_is_carried_cm-1": {"50%": 60, "90%": 122}, "percent_of_heat_by_frequency_cm-1": {"0 to 20": 8, "20 to 40": 23, "40 to 60": 20, "60 to 80": 21, "80 to 100": 13, "100 to 120": 6, "120 to 140": 6, "over 140": 5}, "percent_of_heat_by_branch": {"1": 37, "2": 19, "3": 20, "4": 4, "5": 3, "6": 2, "7 to 24": 16}, "modes_that_carry_the_most_heat": [{"branch": 3, "at": "q = (1/5, 0, 0)", "equivalent_wavevectors": 2, "frequency_cm-1": 22, "speed_km_per_s": 4.7, "lifetime_ps": 120, "percent_of_heat": 3.7}, {"branch": 1, "at": "q = (0, 1/15, 0)", "equivalent_wavevectors": 2, "frequency_cm-1": 13, "speed_km_per_s": 2.6, "lifetime_ps": 300, "percent_of_heat": 3.2}, {"branch": 1, "at": "q = (1/5, 1/15, −1/9)", "equivalent_wavevectors": 4, "frequency_cm-1": 21, "speed_km_per_s": 2.5, "lifetime_ps": 120, "percent_of_heat": 1.8}, {"branch": 1, "at": "q = (1/5, 1/15, 0)", "equivalent_wavevectors": 4, "frequency_cm-1": 18, "speed_km_per_s": 2.7, "lifetime_ps": 77, "percent_of_heat": 1.4}, {"branch": 3, "at": "q = (0, 1/15, 1/9)", "equivalent_wavevectors": 4, "frequency_cm-1": 35, "speed_km_per_s": 4.8, "lifetime_ps": 16, "percent_of_heat": 1.0}, {"branch": 3, "at": "q = (0, 1/15, 0)", "equivalent_wavevectors": 2, "frequency_cm-1": 26, "speed_km_per_s": 4.9, "lifetime_ps": 25, "percent_of_heat": 1.0}, {"branch": 1, "at": "q = (0, 1/15, 2/9)", "equivalent_wavevectors": 4, "frequency_cm-1": 29, "speed_km_per_s": 2.5, "lifetime_ps": 70, "percent_of_heat": 0.9}, {"branch": 3, "at": "q = (1/5, 0, −1/9)", "equivalent_wavevectors": 2, "frequency_cm-1": 31, "speed_km_per_s": 4.8, "lifetime_ps": 24, "percent_of_heat": 0.8}], "heat_capacity_weighted_anharmonic_linewidth_percent_of_frequency": 2.6, "that_linewidth_without_four_phonon_scattering_percent": 1.5, "cubic_forces_at_classical_thermal_displacements_percent_of_harmonic": 25, "four_phonon_percent_of_heat_carrying_phonons_scattering": 12, "tunnelling_percent_of_conductivity": 6}, "structure": {"cell": {"a": 14.241, "b": 4.293, "c": 7.44, "beta": 100.04}, "sites": [["Sr", "4i", 0.1255, 0, 0.3804], ["Sr", "4i", 0.3714, 0, 0.129], ["Se", "2a", 0, 0, 0], ["S", "2d", 0, 0.5, 0.5], ["S", "4i", 0.2514, 0, 0.7491]], "relaxed_in": "r²SCAN+rVV10", "starting_structure": "a calculated one from the Materials Project"}, "ground_state": {"method": "r²SCAN+rVV10", "program": "dft", "energy_above_hull_meV_per_atom": 5, "magnetic_order": "none"}, "notes_on_the_results": {"notes": ["The conductivity would be 16% higher without four-phonon scattering, and 1% lower in the relaxation-time approximation.", "Our own correction for the longest sound waves, which phono3py's mesh samples poorly, gives 8% of the conductivity.", "The grains' walls are taken to scatter every phonon. The conductivity in grains includes 0.21 W/(m K) of tunnelling, which was calculated again with the walls' scattering added to the modes' widths. The values by axis within one grain include tunnelling.", "Tunnelling isn't calculated again for the mean values without four-phonon scattering and with one isotope of each element, but is held at 0.21 W/(m K).", "By the fitted force constants, the lowest optical mode at Γ is 89 cm⁻¹, moving the atoms mostly along b, with 73% of its kinetic energy on Sr (49% on Sr1 and 25% on Sr2) and 22% on Se; and the lowest mode of the waves that double the cell, at q = (0, 0, 1/2), is 56 cm⁻¹, moving the atoms mostly along b, with 62% of its kinetic energy on Sr (55% on Sr2) and 30% on Se. A mode can be low because its atoms are heavy, so these shares needn't show which atom is held most loosely.", "A separate calculation of its harmonic spectrum, by frozen waves, found no imaginary mode at its own wavevectors."]}, "run_times": {"this_property": ["Drawing of randomly displaced supercells: 1 s on 4 vCPUs (Intel Xeon).", "r²SCAN+rVV10 single point, 86 runs: from 5 s (32 atoms, 2×2×2 k-mesh) to 23 s (40 atoms, 6 k-points) on 16 vCPUs, summing to 16 min.", "r²SCAN+rVV10 single point, 96 runs: from 8 s (24 atoms, 2×2×2 k-mesh) to 2.5 min (24 atoms, 3×3×3 k-mesh) on 4 vCPUs, summing to 45 min.", "r²SCAN DFPT permittivity and Born charges with their ground state (8 atoms, 48 k-points, further k-points of its own for the field's response): 79 s on 4 vCPUs (Intel Xeon Platinum 8488C).", "phono3py and FourPhonon, phonon Boltzmann transport with three-phonon scattering and randomly sampled four-phonon processes, after a fit of force constants to given forces (8 atoms, 1,350 three-phonon q-points): 5.8 min on 16 vCPUs (AMD EPYC).", "Together these used 9.0 vCPU-hours."]}}